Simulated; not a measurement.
{"formula": "Y8CoIn3", "space_group": "P6_3mc", "property": "dilute substitutional solute", "of": {"solute": "Al"}, "method": {"name": "r²SCAN supercell, relaxed in a fixed cell and corrected for its strain", "program": "dft", "known_error": "In pure non-magnetic metals, plain r²SCAN missed 22 measured heats of solution by 0.13 eV on average and up to 0.5, 32 changes of volume by 0.6 Å³ and up to 3.8, with transition metals' the worst, and 18 bindings with a vacancy by 0.07 eV and up to 0.2, and all three heats at saturation were 0.3 to 0.7 eV too high; no compound was checked; no magnet was checked in this functional."}, "notes": ["An element's sites are numbered in the order in which the structure lists them.", "The remaining notes are on the crystal's structure and ground state.", "r²SCAN can give a metal moments that are too large, or that the real one lacks, and can choose the wrong order."], "caution": "Some of these results are doubtful; see the notes after them.", "values": {"replaces": "In", "heat_of_solution_from_its_element_eV": -1.07, "chemical_potential_of_the_replaced_atom_for_that_heat_from_its_element_eV": -1.62, "heat_of_solution_at_saturation_eV": 0.02, "change_of_volume_Å3_per_solute_atom": -5.0}, "structure": {"cell": {"a": 10.382, "c": 7.076}, "sites": [["Y", "2a", 0, 0, 0], ["Y", "2b", "1/3", "2/3", 0.0982], ["Y", "6c", 0.177, 0.823, 0.7787], ["Y", "6c", 0.4647, 0.5353, 0.4868], ["Co", "2b", "1/3", "2/3", 0.7117], ["In", "6c", 0.1636, 0.8364, 0.2383]], "relaxed_in": "r²SCAN", "starting_structure": "a calculated one from the Materials Project"}, "ground_state": {"method": "r²SCAN", "program": "dft", "energy_above_hull_meV_per_atom": 0, "magnetic_order": "antiferromagnetic"}, "notes_on_the_results": {"notes": ["One atom of Al took the place of one of In or Co or Y in an antiferromagnetic supercell of 48 atoms that repeats every 10.4 Å, and the atoms were relaxed in the fixed cell. Each of 12 unlike sites was calculated.", "Its heat of solution on In is −1.07 eV, counted from fcc Al (space group Fm-3m), so dissolving it gives off heat. That is for the growth of the host that favours the solute most, with a chemical potential, counted from the element at 0 K, of −1.62 eV for In, in equilibrium with elemental Y and solid Y₁₂Co₅In from Alexandria. The heat would be −1.07 eV on In, −0.62 eV on Co, −0.61 eV on Co, 0.12 eV on Y3, 0.12 eV on Y3, 0.36 eV on Y2, 0.37 eV on Y2, 0.43 eV on Y4, 0.43 eV on Y4, 1.06 eV on Y1 and 1.07 eV on Y1, in the growth that favours each. So those differences needn't be site preferences. The Al prefers the site of In to that of Co by 0.87 eV where the host is grown poorest in In, the site of In to that of Co by 0.32 eV where it is poorest in Co, and the site of In to that of Co by 0.62 eV where it is poorest in Y. At saturation the heat on In is 0.02 eV, with chemical potentials, counted from the elements at 0 K, of −0.90 eV for Al and −1.43 eV for In, in equilibrium with solid Y₈CoAl₃ (structure by analogy). That heat depends on how stable solid Y₈CoAl₃ really is, for which only a predicted structure was used. With little or no cost even then, it may dissolve far beyond the dilute limit, or form a compound that isn't listed.", "With the Al on In, relaxing moves the nearest atoms: 8 Y by 0.04 Å inwards on average. The Al ends 0.03 Å off the site, and as nearest neighbours has 8 Y at 3.03 to 3.42 Å. By the cell's stress and the host's bulk modulus, each atom of Al would shrink the crystal by 5.0 Å³, or 18% of a mean atom's volume. The Al has next to no moment.", "On In the Al would change the volume by −5.0 Å³, and has 8 Y at 3.03 to 3.42 Å. On Co it would change the volume by +11.4 Å³, and has 7 Y at 2.95 to 3.00 Å. On Co it would change the volume by +11.4 Å³, and has 7 Y at 2.96 to 3.00 Å. On Y3 it would change the volume by −13.2 Å³, and has 1 Co at 2.52 Å, 3 In at 2.97 to 3.07 Å and 2 Y at 3.21 Å.", "No site between the atoms was calculated. Each cell was relaxed again after the Al had been pushed 0.3 Å off its place, so that no symmetry could hold it. That gained no more than 0.02 eV. A lower form may still have been missed. Zero-point motion and the entropy of vibrations are left out.", "Only the neutral solute was calculated. The host's bands only touch or overlap slightly, so the real crystal may have a gap, and a charged solute may then cost less."]}, "run_times": {"this_property": ["Choice of a supercell: 2 s on 16 vCPUs (AMD EPYC).", "r²SCAN single point, 15 runs (48 atoms, 144 k-points, spin-polarised): 3.9 to 19 min each on 16 vCPUs, summing to 2.7 h.", "r²SCAN relaxation in a fixed cell, 36 runs (48 atoms, 18 k-points, spin-polarised): from 83 s to 7.9 min (both of those: 5 steps) on 16 vCPUs, summing to 2.1 h.", "Together these used 78 vCPU-hours.", "Its runs, timed or not, include those on the perfect crystal, but not any shared ones behind its elements' energies and its competing phases."]}}